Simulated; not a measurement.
{"material": "GaN with Li on 2.08% of the cation sites and Ti on 4.17% of the cation sites, stress-free", "series": ["GaN with 1 Li on cation sites and 2 X on cation sites, in a cell of 48 formula units, stress-free: the element X changes", "GaN with n Li on cation sites and 2n Ti on cation sites, in a cell of 48 formula units, stress-free: the number n changes"], "method": "Plane-wave PAW DFT in our DFT code, with static nuclei, in a neutral periodic cell of 48 formula units, Ga45Ti2LiN48. Structures were searched with the learned potential PET-MAD, which also proposed the steps, and relaxed on r²SCAN+rVV10's forces at the k-point (¼, ¼, ¼). Values in r²SCAN, PBEsol and LDA are each relaxed again in that functional, on its own lattice, and HSE06's are single points on the r²SCAN+rVV10 structures. Energies, gaps and charges are taken on four k-points that include Γ, after a search for lower electronic states, which also tries spin in the main method, and in the others if the gap is narrow. A gap is between the last filled and the first empty level there, a defect's included. The smooth cutoff is centred at 570 eV, or 510 eV in HSE06. The cell's size and c/a are free, and it keeps its hexagonal shape. The cations are in one fixed quasi-random arrangement. Coordinations are Hoppe's effective ones, with their weighted bond lengths. The dopants' and vacancies' sites aren't searched again in the reversed state, so it can differ in energy. Uniform reversal is a climbing elastic band on which the columns of atoms along c are held in step. The atoms are otherwise free. A barrier is its top over the starting state. That top wasn't tested for a second unstable direction, so a lower way may lie beside it. The polarisation is half the charge that a reversal moves along c, by Berry phases. Those phases, and the images' and the reversed state's energies, are at (¼, ¼, ¼). The steepest slope is the field along c at which the band's own path would run downhill throughout. Nothing is relaxed in a field, so it only estimates the intrinsic coercive field. Real films switch by nuclei and moving walls, at lower fields. The free path holds no atoms, and its barrier depends on the cell's size. It was searched with PET-MAD, on which its way between the saddles rests. The other methods have only the saddle that is highest in the main one.", "known_errors": ["The checks against measurements give mean differences, for r²SCAN+rVV10 unless another method is named. Our marks were set beforehand. A value's is in brackets, and changes between compositions or stresses have to be within 50% of their size, with 80% going the right way.", "The polarisation, against the remanent one of AlScN, AlBN, AlYN, AlGdN, GaScN and ZnMgO films: 7% off on 15 values (mark 10%); the changes are 37% off; 6 of 6 go the right way. This met our marks.", "The steepest slope of a uniform reversal's energy against its polarisation, in stress-free cells, against alloy films' coercive fields: 4.0 times as large on 9 values (mark 50%). This missed our marks. In clamped AlScN it's 6 times. Films switch by nuclei and moving walls.", "That slope's relative changes, against those of coercive fields: the changes are 39% off; 12 of 14 go the right way. This met our marks.", "Barriers have no measured values. Other dopants weren't checked, nor the effects of vacancies.", "VASP's r²SCAN+rVV10 differs by 1% on 6 barriers (of 228 meV per formula unit on average).", "In undoped crystals, on 24 barriers (of 409 meV per formula unit on average), the differences from the RPA are 3% for r²SCAN+rVV10, 4% for r²SCAN, 8% for PBEsol, 4% for LDA and 2% for HSE06.", "The free path is searched twice, the second time harder, and the lower sound one is kept. ", "Our DFT code warns that the Berry phases' mesh is coarse, but 2×2×4 k-points changed 7 polarisations by 0.2% at most.", "Another quasi-random arrangement of the dopants changed 12 uniform barriers by 4% on average, and 19 meV per formula unit at most."], "starting_state": {"r²SCAN+rVV10": {"a_A": 3.183, "c_A": 5.171, "c_over_a": 1.624, "mean_u": 0.3774, "least_and_most_buckling_of_a_column_A": [0.6, 0.66], "volume_per_cation_site_A3": 22.69, "by_element": {"Ga": {"coordination": 4.0, "bond_A": 1.944, "bader_charge_e": 1.67}, "Ti": {"coordination": 4.0, "bond_A": 1.925, "bader_charge_e": 2.05}, "Li": {"coordination": 4.0, "bond_A": 2.022, "bader_charge_e": 0.87}, "N": {"coordination": 4.0, "bond_A": 1.945, "bader_charge_e": -1.67}}}, "gap_eV": {"r²SCAN+rVV10": 2.01, "HSE06": 2.91}}, "uniform_reversal": {"by the layered hexagonal structure": {"motion": "Each buckled layer flattens, and buckles the other way.", "barrier_meV_per_formula_unit": {"r²SCAN+rVV10": 418.9, "r²SCAN": 425.2, "PBEsol": 397.4, "LDA": 412.0, "HSE06": 420.8}, "polarisation_uC_per_cm2": {"r²SCAN+rVV10": 133.1, "r²SCAN": 132.5, "PBEsol": 132.8, "LDA": 135.6}, "steepest_slope_as_a_field_there_and_back_MV_per_cm": {"r²SCAN+rVV10": [36.2, 36.2], "r²SCAN": [35.5, 35.6], "PBEsol": [34.6, 34.7], "LDA": [36.1, 36.1]}, "reversed_state's_energy_meV_per_formula_unit": {"r²SCAN+rVV10": -0.6, "r²SCAN": -0.7, "PBEsol": -0.7, "LDA": -0.7}, "r²SCAN+rVV10": {"anions'_mean_travel_against_the_cations_A": 1.268, "effective_charge_of_an_anion_over_that_travel_e": -2.97, "images": {"charge_switched_uC_per_cm2": [0.0, 6.8, 18.2, 36.9, 63.6, 96.6, 133.0, 169.6, 202.6, 229.3, 248.1, 259.5, 266.3], "energy_meV_per_formula_unit": [0.0, 22.1, 80.8, 169.0, 279.0, 378.8, 419.3, 378.3, 278.3, 168.2, 80.0, 21.5, -0.6], "largest_force_left_eV_per_A": 0.08}}, "top": {"r²SCAN+rVV10": {"a_A": 3.307, "c_A": 4.682, "c_over_a": 1.415, "mean_u": 0.4999, "least_and_most_buckling_of_a_column_A": [0.0, 0.0], "volume_per_cation_site_A3": 22.18, "by_element": {"Ga": {"coordination": 3.6, "bond_A": 1.94, "bader_charge_e": 1.71}, "Ti": {"coordination": 3.9, "bond_A": 1.95, "bader_charge_e": 2.06}, "Li": {"coordination": 3.3, "bond_A": 1.999, "bader_charge_e": 0.88}, "N": {"coordination": 3.6, "bond_A": 1.942, "bader_charge_e": -1.7}}}, "gap_eV": {"r²SCAN+rVV10": 1.94, "HSE06": 2.76}}}}, "lowest_free_path_found": {"search": "PET-MAD relaxed 10 paths, towards 1 reversed state. The one that was kept, by its r²SCAN+rVV10 top, began as the route by the layered hexagonal structure, taken as a moving front. It has 20 high summits in PET-MAD, of which r²SCAN+rVV10 refined 2.", "barrier_meV_per_formula_unit": {"r²SCAN+rVV10": 111.8, "r²SCAN": 106.0, "PBEsol": 104.5, "LDA": 111.4, "HSE06": 102.5}, "r²SCAN+rVV10": {"barrier_eV_per_cell": 5.37, "barrier_over_the_lowest_uniform_one": 0.27, "columns_at_the_top": {"under a fifth of the way": 13, "on their way": 1, "over four fifths of the way": 10}}, "top": {"r²SCAN+rVV10": {"a_A": 3.198, "c_A": 5.244, "c_over_a": 1.64, "mean_u": 0.4835, "least_and_most_buckling_of_a_column_A": [-0.68, 0.7], "volume_per_cation_site_A3": 23.23, "by_element": {"Ga": {"coordination": 3.9, "bond_A": 1.94, "bader_charge_e": 1.67}, "Ti": {"coordination": 4.0, "bond_A": 1.925, "bader_charge_e": 2.04}, "Li": {"coordination": 3.8, "bond_A": 2.03, "bader_charge_e": 0.87}, "N": {"coordination": 3.9, "bond_A": 1.941, "bader_charge_e": -1.67}}}, "gap_eV": {"r²SCAN+rVV10": 2.03, "HSE06": 2.94}}}, "changes": {"from": "GaN, stress-free", "the barrier to uniform reversal by the layered hexagonal structure, in meV per formula unit": {"r²SCAN+rVV10": -71.3, "r²SCAN": -70.2, "PBEsol": -70.7, "LDA": -75.0, "HSE06": -68.9, "methods_agree_on_the_sign": "yes"}, "the barrier on the lowest free path found, in meV per formula unit": {"r²SCAN+rVV10": -14.4, "r²SCAN": -14.0, "PBEsol": -14.0, "LDA": -15.2, "HSE06": -13.9, "methods_agree_on_the_sign": "yes"}, "the polarisation that reverses by the layered hexagonal structure, in μC/cm²": {"r²SCAN+rVV10": -1.1, "r²SCAN": -1.0, "PBEsol": -0.9, "LDA": -1.0, "methods_agree_on_the_sign": "yes"}}, "r²SCAN+rVV10_structure_at_the_top_by_the_layered_hexagonal_structure": {"cell_A": [[9.922, 0.0, 0.0], [0.0, 11.457, 0.0], [0.0, 0.0, 9.363]], "fractional_positions": {"Ga": "0.9985 0.0003 0.9688; 0.1659 0.2509 0.9659; 0.0015 0.1667 0.2205; 0.1657 0.4173 0.2191; 0.9984 0.9995 0.4700; 0.1663 0.2520 0.4729; 0.0002 0.1665 0.7183; 0.1660 0.4192 0.7195; 0.9989 0.5010 0.9674; 0.1664 0.7481 0.9693; 0.0002 0.6669 0.2191; 0.1658 0.9158 0.2150; 0.9985 0.5007 0.4713; 0.1652 0.7475 0.4693; 0.9960 0.6689 0.7196; 0.1655 0.9156 0.7236; 0.3338 0.9992 0.9686; 0.5014 0.2502 0.9713; 0.3311 0.1671 0.2157; 0.4983 0.4141 0.2193; 0.5014 0.2515 0.4677; 0.3338 0.1660 0.7229; 0.3334 0.5011 0.9717; 0.5038 0.7467 0.9892; 0.3324 0.6683 0.2203; 0.4988 0.9177 0.2141; 0.3333 0.5012 0.4669; 0.5047 0.7465 0.4492; 0.3357 0.6712 0.7182; 0.5012 0.9129 0.7249; 0.6680 0.9999 0.9704; 0.8335 0.2509 0.9672; 0.6678 0.1661 0.2205; 0.8349 0.4135 0.2188; 0.6679 0.9991 0.4687; 0.8335 0.2510 0.4717; 0.6683 0.1641 0.7185; 0.8312 0.4183 0.7199; 0.6667 0.5039 0.9945; 0.8296 0.7480 0.9897; 0.8351 0.9172 0.2201; 0.6672 0.5038 0.4442; 0.8296 0.7476 0.4490; 0.6673 0.6687 0.7194; 0.8335 0.9126 0.7186", "Ti": "0.3341 0.9990 0.4705; 0.5033 0.4191 0.7196", "Li": "0.6668 0.6670 0.2195", "N": "0.0026 0.0017 0.2205; 0.1672 0.2512 0.2201; 0.0007 0.1670 0.4718; 0.1667 0.4180 0.4727; 0.9998 0.9996 0.7181; 0.1682 0.2507 0.7185; 0.0004 0.1670 0.9669; 0.1671 0.4171 0.9659; 0.0001 0.4990 0.2186; 0.1664 0.7507 0.2202; 0.9988 0.6661 0.4676; 0.1672 0.9161 0.4703; 0.9989 0.5010 0.7200; 0.1658 0.7500 0.7183; 0.9996 0.6670 0.9710; 0.1678 0.9172 0.9684; 0.3311 0.0019 0.2307; 0.4982 0.2482 0.2196; 0.3342 0.1674 0.4717; 0.5005 0.4176 0.4788; 0.3338 0.9991 0.7087; 0.5013 0.2490 0.7192; 0.3336 0.1655 0.9671; 0.5002 0.4167 0.9598; 0.3338 0.4990 0.2191; 0.4953 0.7535 0.2199; 0.3336 0.6667 0.4673; 0.4991 0.9164 0.4675; 0.3344 0.5030 0.7194; 0.4992 0.7513 0.7182; 0.3337 0.6667 0.9711; 0.4993 0.9172 0.9719; 0.6660 0.0005 0.2212; 0.8350 0.2474 0.2194; 0.6664 0.1668 0.4703; 0.8320 0.4172 0.4705; 0.6667 0.9981 0.7178; 0.8334 0.2501 0.7194; 0.6667 0.1667 0.9686; 0.8319 0.4174 0.9681; 0.6653 0.4914 0.2191; 0.8378 0.7526 0.2189; 0.6671 0.6650 0.4847; 0.8332 0.9160 0.4665; 0.6642 0.4981 0.7193; 0.8342 0.7507 0.7196; 0.6665 0.6654 0.9538; 0.8332 0.9168 0.9721"}}, "run_times": ["one route's r²SCAN+rVV10 relaxations and elastic bands in our DFT code, with starts and steps from PET-MAD (96 atoms): 983 s on 8 vCPUs (AMD EPYC 9755).", "a search for paths with PET-MAD, and its r²SCAN+rVV10 saddles in our DFT code, 2 runs (96 atoms): 3,050 to 5,185 s each on 16 vCPUs (AMD EPYC 9755, Intel Xeon 6975P-C).", "r²SCAN+rVV10 single points in our DFT code, with a search for lower electronic states and Bader charges (96 atoms): 973 s on 8 vCPUs (AMD EPYC 9755).", "the phases, bands and saddle relaxed again in r²SCAN, in our DFT code, with steps from PET-MAD (96 atoms): 598 s on 8 vCPUs (AMD EPYC 9755).", "r²SCAN single points in our DFT code, with a search for lower electronic states (96 atoms): 420 s on 8 vCPUs (AMD EPYC 9755).", "the phases, bands and saddle relaxed again in PBEsol, in our DFT code, with steps from PET-MAD (96 atoms): 389 s on 8 vCPUs (AMD EPYC 9755).", "PBEsol single points in our DFT code, with a search for lower electronic states (96 atoms): 174 s on 8 vCPUs (AMD EPYC 9755).", "the phases, bands and saddle relaxed again in LDA, in our DFT code, with steps from PET-MAD (96 atoms): 433 s on 8 vCPUs (AMD EPYC 9755).", "LDA single points in our DFT code, with a search for lower electronic states (96 atoms): 190 s on 8 vCPUs (AMD EPYC 9755).", "HSE06 single points in our DFT code, with a search for lower electronic states (96 atoms): 59 s on one H100.", "r²SCAN+rVV10 single points in our DFT code, with a search for lower electronic states and Berry phases (96 atoms): 580 s on 8 vCPUs (AMD EPYC 9755).", "r²SCAN single points in our DFT code, with a search for lower electronic states and Berry phases (96 atoms): 746 s on 8 vCPUs (AMD EPYC 9755).", "PBEsol single points in our DFT code, with a search for lower electronic states and Berry phases (96 atoms): 171 s on 8 vCPUs (AMD EPYC 9755).", "LDA single points in our DFT code, with a search for lower electronic states and Berry phases (96 atoms): 145 s on 8 vCPUs (AMD EPYC 9755)."]}